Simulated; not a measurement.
{"formula": "CdBe2Se3", "space_group": "Fdd2", "property": "Raman spectrum", "method": {"name": "harmonic modes at Γ, from force constants, Born charges and Raman tensors by perturbation theory in r²SCAN, with Placzek's formula for a powder's areas at 532 nm and 300 K, off resonance", "program": "The DFT code, with our own scripts for the modes, their symmetries and their areas", "known_error": "In our tests on 40 insulators, half of 110 measured Raman lines were met within 1.4%, and nine in ten within 7%; the line of largest area was the one that is measured strongest in 8 of 10 crystals (whose spectra we took from memory), and no efficiency was set against a measured one."}, "notes": ["Strongest means of largest area. Widths aren't calculated, and a narrow line may stand taller.", "Only a few kinds of bond are examined in naming a mode's motion, so it may also stretch others.", "Polar modes are given at their transverse frequencies, with only the Raman area that is scattered within about 15 cm⁻¹ of those. Their longitudinal and oblique waves scatter at other frequencies, and are left out of the lines, the total and the shares.", "Stability away from Γ wasn't calculated.", "The remaining notes are on the crystal's structure and ground state.", "The gap in r²SCAN is typically 20 to 30% too narrow, by our tests."], "caution": "Some of these results are doubtful; see the notes after them.", "structure": {"cell": {"a": 7.817, "b": 23.376, "c": 10.769}, "sites": [["Cd", "16b", 0.0056, 0.172, 0], ["Be", "8a", 0, 0, 0.0007], ["Be", "8a", 0, 0, 0.4989], ["Be", "16b", 0.0016, 0.1649, 0.4972], ["Se", "16b", 0.0033, 0.2635, 0.1389], ["Se", "16b", 0.0268, 0.4243, 0.6218], ["Se", "16b", 0.0283, 0.082, 0.6102]], "relaxed_in": "r²SCAN", "starting_structure": "a calculated one from the Alexandria database"}, "values": {"lines_allowed_by_symmetry": 69, "strongest_line_cm-1": 185, "strongest_line_percent_of_area": 33, "strongest_line_efficiency_1e-9_per_cm_per_sr": 360, "total_efficiency_1e-9_per_cm_per_sr": 1100, "lines": [{"frequency_cm-1": 52, "symmetry": "A1", "area_percent_of_strongest": 6, "kinetic_energy_and_motion": "Cd 59%, Se 40%"}, {"frequency_cm-1": 53, "symmetry": "B2", "area_percent_of_strongest": 1, "kinetic_energy_and_motion": "Se 50%, Cd 47%"}, {"frequency_cm-1": 55, "symmetry": "B1", "area_percent_of_strongest": 6, "kinetic_energy_and_motion": "Cd 69%, Se 30%"}, {"frequency_cm-1": 58, "symmetry": "A2", "area_percent_of_strongest": "<1", "kinetic_energy_and_motion": "Cd 61%, Se 38%"}, {"frequency_cm-1": 65, "symmetry": "A2", "area_percent_of_strongest": "<1", "kinetic_energy_and_motion": "Cd 62%, Se 37%"}, {"frequency_cm-1": 65, "symmetry": "B2", "area_percent_of_strongest": "<1", "kinetic_energy_and_motion": "Cd 59%, Se 39%"}, {"frequency_cm-1": 68, "symmetry": "B1", "area_percent_of_strongest": "<1", "kinetic_energy_and_motion": "Cd 62%, Se 37%"}, {"frequency_cm-1": 71, "symmetry": "A1", "area_percent_of_strongest": 13, "kinetic_energy_and_motion": "Cd 60%, Se 38%"}, {"frequency_cm-1": 79, "symmetry": "A2", "area_percent_of_strongest": "<1", "kinetic_energy_and_motion": "Cd 67%, Se 31%"}, {"frequency_cm-1": 87, "symmetry": "A1", "area_percent_of_strongest": 23, "kinetic_energy_and_motion": "Se 56%, Cd 39%"}, {"frequency_cm-1": 87, "symmetry": "B2", "area_percent_of_strongest": 11, "kinetic_energy_and_motion": "Se 65%, Cd 31%"}, {"frequency_cm-1": 90, "symmetry": "B1", "area_percent_of_strongest": 11, "kinetic_energy_and_motion": "Se 63%, Cd 32%"}, {"frequency_cm-1": 100, "symmetry": "B2", "area_percent_of_strongest": 6, "kinetic_energy_and_motion": "Se 66%, Cd 28%"}, {"frequency_cm-1": 111, "symmetry": "B1", "area_percent_of_strongest": 1, "kinetic_energy_and_motion": "Se 86%"}, {"frequency_cm-1": 111, "symmetry": "A2", "area_percent_of_strongest": "<1", "kinetic_energy_and_motion": "Se 81%"}, {"frequency_cm-1": 114, "symmetry": "A1", "area_percent_of_strongest": 18, "kinetic_energy_and_motion": "Se 71%, Cd 22%"}, {"frequency_cm-1": 122, "symmetry": "A2", "area_percent_of_strongest": "<1", "kinetic_energy_and_motion": "Se 87%"}, {"frequency_cm-1": 128, "symmetry": "B1", "area_percent_of_strongest": 2, "kinetic_energy_and_motion": "Se 91%"}, {"frequency_cm-1": 140, "symmetry": "A2", "area_percent_of_strongest": "<1", "kinetic_energy_and_motion": "Se 87%"}, {"frequency_cm-1": 140, "symmetry": "B2", "area_percent_of_strongest": 1, "kinetic_energy_and_motion": "Se 84%"}, {"frequency_cm-1": 141, "symmetry": "B1", "area_percent_of_strongest": "<1", "kinetic_energy_and_motion": "Se 93%"}, {"frequency_cm-1": 152, "symmetry": "B1", "area_percent_of_strongest": "<1", "kinetic_energy_and_motion": "Se 90%"}, {"frequency_cm-1": 154, "symmetry": "A1", "area_percent_of_strongest": 10, "kinetic_energy_and_motion": "Se 89%"}, {"frequency_cm-1": 154, "symmetry": "B2", "area_percent_of_strongest": "<1", "kinetic_energy_and_motion": "Se 83%"}, {"frequency_cm-1": 170, "symmetry": "B2", "area_percent_of_strongest": "<1", "kinetic_energy_and_motion": "Se 85%"}, {"frequency_cm-1": 177, "symmetry": "A1", "area_percent_of_strongest": 2, "kinetic_energy_and_motion": "Se 88%"}, {"frequency_cm-1": 181, "symmetry": "B2", "area_percent_of_strongest": "<1", "kinetic_energy_and_motion": "Se 95%"}, {"frequency_cm-1": 182, "symmetry": "A2", "area_percent_of_strongest": 2, "kinetic_energy_and_motion": "Se 91%"}, {"frequency_cm-1": 185, "symmetry": "B1", "area_percent_of_strongest": 2, "kinetic_energy_and_motion": "Se 78%, Cd 21%"}, {"frequency_cm-1": 185, "symmetry": "A1", "area_percent_of_strongest": 100, "kinetic_energy_and_motion": "Se 96%"}, {"frequency_cm-1": 186, "symmetry": "A2", "area_percent_of_strongest": 1, "kinetic_energy_and_motion": "Se 99%"}, {"frequency_cm-1": 190, "symmetry": "A1", "area_percent_of_strongest": 1, "kinetic_energy_and_motion": "Se 85%"}, {"frequency_cm-1": 194, "symmetry": "B1", "area_percent_of_strongest": 2, "kinetic_energy_and_motion": "Se 66%, Cd 33%"}, {"frequency_cm-1": 199, "symmetry": "A1", "area_percent_of_strongest": 4, "kinetic_energy_and_motion": "Se 84%, Cd 15%"}, {"frequency_cm-1": 199, "symmetry": "A2", "area_percent_of_strongest": "<1", "kinetic_energy_and_motion": "Se 79%, Cd 21%"}, {"frequency_cm-1": 200, "symmetry": "B2", "area_percent_of_strongest": "<1", "kinetic_energy_and_motion": "Se 68%, Cd 32%"}, {"frequency_cm-1": 202, "symmetry": "A2", "area_percent_of_strongest": "<1", "kinetic_energy_and_motion": "Se 89%"}, {"frequency_cm-1": 203, "symmetry": "B1", "area_percent_of_strongest": "<1", "kinetic_energy_and_motion": "Se 70%, Cd 30%"}, {"frequency_cm-1": 206, "symmetry": "B2", "area_percent_of_strongest": 6, "kinetic_energy_and_motion": "Se 79%, Cd 20%"}, {"frequency_cm-1": 209, "symmetry": "A2", "area_percent_of_strongest": "<1", "kinetic_energy_and_motion": "Se 74%, Cd 25%"}, {"frequency_cm-1": 210, "symmetry": "B1", "area_percent_of_strongest": 1, "kinetic_energy_and_motion": "Se 91%"}, {"frequency_cm-1": 213, "symmetry": "A1", "area_percent_of_strongest": 10, "kinetic_energy_and_motion": "Se 80%, Cd 19%"}, {"frequency_cm-1": 214, "symmetry": "A2", "area_percent_of_strongest": "<1", "kinetic_energy_and_motion": "Se 81%, Cd 18%"}, {"frequency_cm-1": 214, "symmetry": "B2", "area_percent_of_strongest": "<1", "kinetic_energy_and_motion": "Se 87%"}, {"frequency_cm-1": 214, "symmetry": "A1", "area_percent_of_strongest": 13, "kinetic_energy_and_motion": "Se 81%, Cd 19%"}, {"frequency_cm-1": 360, "symmetry": "B1", "area_percent_of_strongest": 2, "kinetic_energy_and_motion": "Be 93%; stretches Be–Se"}, {"frequency_cm-1": 362, "symmetry": "B2", "area_percent_of_strongest": "<1", "kinetic_energy_and_motion": "Be 92%; stretches Be–Se"}, {"frequency_cm-1": 381, "symmetry": "A1", "area_percent_of_strongest": 1, "kinetic_energy_and_motion": "Be 94%; stretches Be–Se"}, {"frequency_cm-1": 385, "symmetry": "A2", "area_percent_of_strongest": 2, "kinetic_energy_and_motion": "Be 92%; stretches Be–Se"}, {"frequency_cm-1": 389, "symmetry": "B1", "area_percent_of_strongest": 2, "kinetic_energy_and_motion": "Be 94%; stretches Be–Se"}, {"frequency_cm-1": 402, "symmetry": "B2", "area_percent_of_strongest": "<1", "kinetic_energy_and_motion": "Be 95%; stretches Be–Se"}, {"frequency_cm-1": 409, "symmetry": "A1", "area_percent_of_strongest": 3, "kinetic_energy_and_motion": "Be 94%; stretches Be–Se"}, {"frequency_cm-1": 414, "symmetry": "B1", "area_percent_of_strongest": 2, "kinetic_energy_and_motion": "Be 92%; stretches Be–Se"}, {"frequency_cm-1": 428, "symmetry": "B2", "area_percent_of_strongest": 3, "kinetic_energy_and_motion": "Be 93%; stretches Be–Se"}, {"frequency_cm-1": 434, "symmetry": "A2", "area_percent_of_strongest": "<1", "kinetic_energy_and_motion": "Be 94%; stretches Be–Se"}, {"frequency_cm-1": 439, "symmetry": "A1", "area_percent_of_strongest": 3, "kinetic_energy_and_motion": "Be 92%; stretches Be–Se"}, {"frequency_cm-1": 448, "symmetry": "B1", "area_percent_of_strongest": 4, "kinetic_energy_and_motion": "Be 96%; stretches Be–Se"}, {"frequency_cm-1": 456, "symmetry": "B2", "area_percent_of_strongest": 2, "kinetic_energy_and_motion": "Be 98%; stretches Be–Se"}, {"frequency_cm-1": 469, "symmetry": "B2", "area_percent_of_strongest": 2, "kinetic_energy_and_motion": "Be 94%; stretches Be–Se"}, {"frequency_cm-1": 474, "symmetry": "A2", "area_percent_of_strongest": "<1", "kinetic_energy_and_motion": "Be 94%; stretches Be–Se"}, {"frequency_cm-1": 476, "symmetry": "B1", "area_percent_of_strongest": "<1", "kinetic_energy_and_motion": "Be 94%; stretches Be–Se"}, {"frequency_cm-1": 479, "symmetry": "A1", "area_percent_of_strongest": 2, "kinetic_energy_and_motion": "Be 95%; stretches Be–Se"}, {"frequency_cm-1": 484, "symmetry": "A2", "area_percent_of_strongest": "<1", "kinetic_energy_and_motion": "Be 94%; stretches Be–Se"}, {"frequency_cm-1": 494, "symmetry": "B1", "area_percent_of_strongest": 4, "kinetic_energy_and_motion": "Be 95%; stretches Be–Se"}, {"frequency_cm-1": 496, "symmetry": "B2", "area_percent_of_strongest": 1, "kinetic_energy_and_motion": "Be 96%; stretches Be–Se"}, {"frequency_cm-1": 504, "symmetry": "A1", "area_percent_of_strongest": 4, "kinetic_energy_and_motion": "Be 97%; stretches Be–Se"}, {"frequency_cm-1": 509, "symmetry": "B2", "area_percent_of_strongest": 3, "kinetic_energy_and_motion": "Be 97%; stretches Be–Se"}, {"frequency_cm-1": 524, "symmetry": "A2", "area_percent_of_strongest": "<1", "kinetic_energy_and_motion": "Be 98%; stretches Be–Se"}, {"frequency_cm-1": 531, "symmetry": "B1", "area_percent_of_strongest": 3, "kinetic_energy_and_motion": "Be 95%; stretches Be–Se"}], "optical_modes_by_where_symmetry_allows_them": {"Raman": "17A2", "Raman and infrared": "16A1 + 18B1 + 18B2"}, "mean_electronic_permittivity": 5.96}, "ground_state": {"method": "r²SCAN", "program": "dft", "energy_above_hull_meV_per_atom": 52, "magnetic_order": "none"}, "notes_on_the_results": {"notes": ["In the vibration at 185 cm⁻¹, with the largest move of an atom taken as 0.1 Å, the first-order changes of length include 0.00 to +0.03 Å for Be–Se (2.21 to 2.33 Å long, and changing most at 2.21) and −0.12 to −0.04 Å for Cd–Se (2.60 to 2.62 Å long).", "For the three strongest lines, the sites with at least 15% of the kinetic energy are: Se1 (42%), Se2 (38%) and Se3 (17%) in the A1 line at 185 cm⁻¹; Cd (39%), Se3 (34%) and Se1 (22%) in the A1 line at 87 cm⁻¹; Se2 (37%), Se1 (26%) and Cd (22%) in the A1 line at 114 cm⁻¹. An element's sites are numbered in the structure's order.", "With a least direct gap of only 2.91 eV in r²SCAN, the Raman strengths are rough, and in our test a gap of 1.2 eV gave ZnO the wrong strongest line. They grow fast as a gap narrows, so any error in the gap shows in them, and a laser of 2.33 eV that is near the real gap, or above it, gives other strengths, by resonance."]}, "run_times": {"this_property": ["r²SCAN DFPT Γ-point phonons, permittivity and Born charges with their ground state (24 atoms, 32 k-points, further k-points of its own for the field's response): 3.4 min on 16 vCPUs (AMD EPYC).", "r²SCAN DFPT Raman tensors and χ⁽²⁾ with their ground state (24 atoms, 4×4×4 k-mesh, 6×6×6 k-mesh for the density and further k-points of its own for the field's response): 11 min on 16 vCPUs (Intel Xeon).", "Together these used 3.8 vCPU-hours."]}}